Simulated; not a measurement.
{"material": "Pnma Cr₃C₂(101) on P6₃/mmc Cr₂AlC(10-10)", "family": "joints between two conductors", "design": {"substrate": "Cr2AlC", "film": "Cr3C2", "fit": 1}, "method": "One abrupt interface between two stoichiometric slabs in vacuum, at 0 K, with the film strained to the substrate. Indices are on the axes of each space group's standard setting. Each crystal was relaxed beforehand in r²SCAN+rVV10 in VASP. The learned potential PET-MAD ranked its faces and endings, and with D3 chose the arrangement, and but for magnetic metals and some other magnets set the film's thinning and inner displacements and each slab's far face, which DFT holds as they are. r²SCAN+rVV10 in our DFT code (PAW, 480 eV, dipole correction) relaxed up to 6 Å on each side of the interface, and the same atoms of each slab alone, for up to three pairs of endings. The values are those of the pair with the highest work of separation less the cost of its two cuts, which is the potential's less what the bare slabs gain in DFT.", "check_against_measurements": {"summary": "The works were compared with published values for 30 pairs. The 6 pairs of solid elements, whose values rest on estimated surface energies, were 0.27 J/m² off (root mean square), but the 24 of a metal on a carbide, nitride or boride, mostly measured as liquid drops and then raised by 28% (the median by which the solid metals' calculated surface energies exceed their liquids' measured surface tensions), were 1.3 J/m² too high on average, and their differences hardly beat predicting none (1.15 against 1.26 J/m²). The work functions of 41 faces, nearly all of elements, were 0.31 eV off, and 0.11 eV too low on average. Works between other compounds, and the distance, are unchecked. About a fifth of the library was added after this comparison: most of its magnets, ordered alloys and semimetals, every crystal of over 24 atoms, and those with Pr, Nd or a noble gas.", "properties": {"work of separation": {"bar": "missed, with an error in a change of 1.18 J/m², against a bar of 0.45 and 1.44 for predicting no change", "least_change_taken_as_resolved": "1.45 J/m²"}, "contact potential": {"bar": "missed, with an error in a change of 0.41 eV, against a bar of 0.30 and 0.82 for predicting no change", "least_change_taken_as_resolved": "0.45 eV"}}}, "warnings": ["Cr₂AlC is taken to have no magnetic order, and so has no spin here, whether or not r²SCAN would give it a moment.", "Cr₃C₂ is taken to have no magnetic order, and so has no spin here, whether or not r²SCAN would give it a moment.", "Nothing tests how far the two crystals would react in time, or whether this interface could be grown. Other faces, endings or oxygen contents can give very different values."], "substrate": {"formula": "Cr2AlC", "space_group": "P6_3/mmc", "lattice_lengths_A": [2.824, 2.824, 12.603], "face": "(10-10)", "cells_in_the_ending": 1, "outer_planes_before_relaxing": "Al, Cr₂ at 0.8 Å, C₂ at 1.6 Å, Cr₂Al at 2.4 Å", "on_the_relaxed_bare_face": "each element's outermost atom lies at a depth of 0.0 Å for Al, 0.9 Å for Cr and 1.4 Å for C", "bare_work_function_eV": 4.45}, "film": {"formula": "Cr3C2", "space_group": "Pnma", "lattice_lengths_A": [5.432, 2.79, 11.383], "face": "(101)", "cells_in_the_ending": 1, "outer_planes_before_relaxing": "C, Cr₂ at 0.8 Å, CrC at 1.5 Å, C₂ at 2.0 Å", "on_the_relaxed_bare_face": "each element's outermost atom lies at a depth of 0.0 Å for C and 0.4 Å for Cr", "note": "The lattice lengths are the unstrained crystal's, and the bare levels the strained film's.", "bare_work_function_eV": 4.47}, "fit": "1 cell of Cr₃C₂(101) on 1 of Cr₂AlC(10-10), with [010] along [1-210], in 35.6 Å² and 100 atoms; the film is strained by +1.2% and −0.1% in the plane and −0.3% along its normal", "values": {"work_of_separation_J_per_m2": 4.38, "shortest_distance_across_A": 1.88, "contact_potential_eV": 0.02}, "standard_errors": {}, "definitions": {"work_of_separation_J_per_m2": "The energy to part the interface into two relaxed slabs, with the film still strained.", "shortest_distance_across_A": "The shortest distance between an atom of the substrate and one of the film.", "contact_potential_eV": "The film's work function less the substrate's, on the bare faces that join."}, "search": ["the learned potential PET-MAD, with D3's dispersion, relaxed 30 placings of 3 pairs of endings, and has a work of separation of 4.53 J/m² for this one", "Cr₂AlC ends, before relaxing and in one cell of its face, in Al, Cr₂ at 0.8 Å, C₂ at 1.6 Å, Cr₂Al at 2.4 Å", "Cr₃C₂ ends, before relaxing and in one cell of its face, in C, Cr₂ at 0.8 Å, CrC at 1.5 Å, C₂ at 2.0 Å"], "other_endings": ["in the same DFT with Cr₃C₂ ending in CrC, Cr at 0.3 Å, Cr₂ at 0.8 Å, C at 1.0 Å, which ranks 0.93 J/m² behind: contact potential +0.24 eV and work of separation 3.65 J/m², with a bare work function of 4.70 eV for Cr₃C₂ and C–Cr nearest across (its joined cell's furthest atom, of Al, moved 0.91 Å)", "in the same DFT with Cr₃C₂ ending in CrC, C₂ at 0.5 Å, Cr₃ at 1.0 Å, Cr₃ at 2.0 Å, which ranks 1.02 J/m² behind: contact potential +0.06 eV and work of separation 3.63 J/m², with a bare work function of 4.51 eV for Cr₃C₂ and C–Cr nearest across (its joined cell's furthest atom, of C, moved 0.35 Å)"], "bonding": "shortest distance across 1.88 Å (Cr–C, the film's atom first); contacts within 1.17 times their covalent radii and 0.7 Å of both atoms' shortest: Cr–C 5.6 per nm² at 1.88–2.02 Å, C–Cr 8.4 per nm² at 1.90–2.06 Å, Cr–Al 11.2 per nm² at 2.43–2.72 Å, Cr–Cr 11.2 per nm² at 2.55–2.99 Å", "structure": {"cell_A": [[2.824, 0.0, 0.0], [0.0, 12.603, 0.0], [0.0, 0.0, 40.32]], "symbols": "Al Cr Cr C C Cr Cr Al Cr Cr Al C C Cr Cr Al Cr Cr Al C C Cr Cr Al Cr Cr Al C C Cr Cr Al Cr Cr Al C C Cr Cr Al C Cr Cr C Cr C C Cr Cr Cr Cr Cr Cr C C Cr C C Cr Cr Cr Cr C C Cr C C Cr Cr Cr Cr Cr Cr C C Cr C C Cr Cr Cr Cr C C Cr C C Cr Cr Cr Cr Cr Cr C C Cr C Cr Cr C", "substrate_atoms": 40, "positions_from_the_learned_potential_A": [[0.0, 9.45, 6.64], [1.41, 7.42, 7.53], [1.41, 11.49, 7.53], [2.82, 0.09, 7.98], [0.0, 6.22, 7.97], [1.41, 5.28, 8.93], [1.41, 1.02, 8.93], [1.41, 9.45, 8.99], [0.0, 7.34, 9.71], [0.0, 11.56, 9.72], [2.82, 3.15, 9.59], [1.41, 0.04, 10.53], [1.41, 6.26, 10.53], [0.0, 5.21, 11.35], [0.0, 1.1, 11.35], [2.82, 9.45, 11.37], [1.41, 7.36, 12.15], [1.41, 11.54, 12.15], [1.41, 3.15, 12.13], [0.0, 0.0, 12.95], [0.0, 6.3, 12.95], [1.41, 5.26, 13.79], [1.41, 1.07, 13.75], [1.41, 9.44, 13.76], [0.0, 7.4, 14.58], [0.0, 11.51, 14.57], [2.82, 3.17, 14.5], [1.41, 12.56, 15.34], [1.41, 6.38, 15.43], [0.0, 5.29, 16.17], [0.0, 1.06, 16.1], [2.82, 9.42, 16.2], [1.41, 7.42, 17.14], [1.41, 11.46, 17.07], [1.41, 3.14, 16.8], [2.82, 0.08, 17.7], [2.82, 6.3, 17.86], [1.41, 5.13, 18.49], [1.41, 1.13, 18.48], [2.82, 3.06, 19.08], [2.82, 8.1, 33.68], [1.41, 9.34, 33.2], [1.41, 6.78, 33.26], [2.82, 0.67, 32.5], [1.41, 11.92, 32.65], [2.82, 5.88, 32.17], [2.82, 10.49, 32.22], [1.41, 1.77, 31.72], [2.82, 4.0, 31.63], [0.0, 7.99, 31.6], [1.41, 5.96, 30.78], [1.41, 10.11, 30.79], [0.0, 12.3, 30.65], [1.41, 3.72, 30.35], [1.41, 8.14, 30.14], [2.82, 2.28, 29.73], [1.41, 0.84, 29.7], [2.82, 10.51, 29.28], [0.0, 7.18, 29.07], [2.82, 4.65, 28.96], [1.41, 11.73, 28.53], [1.41, 9.2, 28.44], [1.41, 5.87, 28.27], [0.0, 2.95, 27.82], [1.41, 1.5, 27.77], [2.82, 8.25, 27.35], [0.0, 0.06, 27.27], [1.41, 4.03, 26.85], [0.0, 6.29, 26.75], [0.0, 10.4, 26.73], [1.41, 8.32, 25.9], [1.41, 12.43, 25.88], [0.0, 2.09, 25.78], [1.41, 6.06, 25.36], [1.41, 10.47, 25.28], [2.82, 4.62, 24.85], [1.41, 3.17, 24.81], [2.82, 0.25, 24.36], [2.82, 9.53, 24.19], [2.82, 7.0, 24.11], [1.41, 1.47, 23.67], [1.41, 11.54, 23.54], [1.41, 8.23, 23.41], [2.82, 5.32, 22.96], [1.41, 3.86, 22.9], [2.82, 10.57, 22.44], [2.82, 2.4, 22.35], [1.41, 6.49, 22.05], [2.82, 8.59, 21.87], [2.82, 0.09, 21.79], [1.41, 10.5, 20.98], [1.41, 2.15, 21.05], [2.82, 4.58, 20.98], [1.41, 8.44, 20.4], [1.41, 0.33, 20.35], [2.82, 7.02, 19.75], [1.41, 5.73, 20.29], [2.82, 11.81, 19.39], [0.0, 9.28, 18.91], [1.41, 10.55, 18.89]], "relaxed_positions_A": [[0.0, 9.45, 6.64], [1.41, 7.42, 7.53], [1.41, 11.49, 7.53], [2.82, 0.09, 7.98], [0.0, 6.22, 7.97], [1.41, 5.28, 8.93], [1.41, 1.02, 8.93], [1.41, 9.45, 8.99], [0.0, 7.34, 9.71], [0.0, 11.56, 9.72], [2.82, 3.15, 9.59], [1.41, 0.04, 10.53], [1.41, 6.26, 10.53], [0.0, 5.21, 11.35], [0.0, 1.1, 11.35], [2.82, 9.45, 11.37], [1.41, 7.36, 12.15], [1.41, 11.54, 12.15], [1.41, 3.15, 12.13], [0.0, 0.0, 12.95], [0.0, 6.3, 12.95], [1.41, 5.27, 13.8], [1.41, 1.05, 13.77], [1.41, 9.45, 13.78], [0.0, 7.39, 14.6], [0.0, 11.51, 14.58], [2.82, 3.17, 14.51], [1.41, 12.55, 15.38], [1.41, 6.37, 15.45], [0.0, 5.29, 16.22], [0.0, 1.05, 16.12], [2.82, 9.42, 16.26], [1.41, 7.4, 17.17], [1.41, 11.47, 17.12], [1.41, 3.16, 16.84], [2.82, 0.1, 17.74], [2.82, 6.3, 17.9], [1.41, 5.14, 18.56], [1.41, 1.16, 18.5], [2.82, 3.06, 19.16], [2.82, 8.09, 33.75], [1.41, 9.34, 33.26], [1.41, 6.78, 33.32], [2.82, 0.66, 32.57], [1.41, 11.92, 32.72], [2.82, 5.87, 32.24], [2.82, 10.48, 32.28], [1.41, 1.76, 31.78], [2.82, 3.99, 31.7], [0.0, 7.98, 31.66], [1.41, 5.95, 30.85], [1.41, 10.11, 30.85], [0.0, 12.3, 30.71], [1.41, 3.72, 30.42], [1.41, 8.13, 30.21], [2.82, 2.28, 29.79], [1.41, 0.83, 29.76], [2.82, 10.51, 29.35], [0.0, 7.18, 29.13], [2.83, 4.64, 29.02], [1.41, 11.73, 28.59], [1.41, 9.2, 28.5], [1.41, 5.86, 28.34], [0.0, 2.94, 27.88], [1.41, 1.5, 27.84], [2.82, 8.24, 27.41], [0.0, 0.05, 27.33], [1.41, 4.02, 26.92], [0.0, 6.29, 26.82], [0.0, 10.39, 26.8], [1.41, 8.31, 25.97], [1.41, 12.42, 25.94], [0.0, 2.09, 25.84], [1.41, 6.06, 25.42], [1.41, 10.47, 25.35], [2.82, 4.61, 24.92], [1.41, 3.17, 24.88], [2.82, 0.25, 24.43], [2.83, 9.51, 24.24], [2.82, 7.01, 24.18], [1.41, 1.46, 23.76], [1.41, 11.53, 23.6], [1.41, 8.21, 23.41], [2.82, 5.31, 23.03], [1.41, 3.85, 22.96], [2.82, 10.59, 22.5], [2.82, 2.38, 22.44], [1.41, 6.46, 22.15], [2.82, 8.61, 21.87], [2.82, 0.12, 21.86], [1.41, 10.57, 21.08], [1.41, 2.16, 21.15], [2.82, 4.63, 21.01], [1.41, 8.49, 20.39], [1.41, 0.37, 20.4], [2.82, 7.03, 19.78], [1.41, 5.77, 20.34], [2.82, 11.86, 19.43], [0.0, 9.32, 18.98], [1.41, 10.6, 18.98]], "largest_force_eV_per_A": 0.043}, "run_times": ["structure search with the learned potential PET-MAD and D3 (100 atoms): 357 s on 16 vCPUs (AMD EPYC).", "r²SCAN+rVV10 relaxation of a slab in our DFT code, 7 runs (40 to 100 atoms): 76 to 492 s each on 16 vCPUs (AMD EPYC, Intel Xeon).", "r²SCAN+rVV10 single point of a slab in our DFT code, 7 runs (40 to 100 atoms): 34 to 279 s each on 16 vCPUs (AMD EPYC, Intel Xeon)."]}